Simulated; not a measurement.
{"material": "amorphous Ti₄₆Ge₃₃Ta₂₁ oxide", "nominal_atomic_percent": {"Ge": 10.63, "O": 67.79, "Ta": 6.76, "Ti": 14.81}, "how_its_cells_were_made": "The learned potential PET-MAD-S 1.6 cooled 6 melts of about 100 atoms (starting temperature 3100 to 4200 K) at 67 to 92 K/ps, with its pressure corrected to DFT's, to 45% of their starting temperature, and then to 300 K in a few ps. VASP, in r²SCAN+rVV10 without spin, then relaxed each glass's atoms and volume at 0 K. Springs kept the hot anions from pairing. So fast a quench leaves more disorder than a real glass has, and the composition may really crystallise or unmix.", "cell": "Number 1 of 6. One cell's values scatter about the glass's.", "atoms_in_the_cell": {"Ge": 11, "O": 67, "Ta": 6, "Ti": 15}, "structure": {"method": "A learned potential's quench, last relaxed in r²SCAN+rVV10 by our DFT code.", "cubic_cell_side_angstrom": 11.092, "positions_angstrom": {"Ge": [[9.73, 0.04, 9.46], [6.3, 4.96, 8.18], [0.77, 9.16, 8.09], [1.69, 0.7, 9.9], [0.58, 6.6, 5.43], [4.4, 3.85, 6.08], [1.99, 5.19, 0.18], [1.97, 2.5, 7.41], [3.72, 10.86, 0.79], [6.24, 10.31, 6.58], [0.6, 6.37, 8.74]], "O": [[9.4, 9.82, 3.68], [2.54, 1.88, 8.95], [5.6, 3.58, 7.34], [2.86, 10.61, 10.37], [10.42, 3.11, 1.85], [10.54, 9.29, 7.03], [3.65, 0.04, 4.08], [10.5, 5.32, 5.24], [9.34, 1.5, 8.62], [0.42, 10.79, 9.01], [6.19, 8.77, 7.5], [8.85, 9.68, 8.98], [7.61, 7.07, 9.72], [7.92, 11.07, 2.18], [6.6, 9.12, 10.61], [4.49, 10.43, 6.64], [4.65, 5.32, 5.23], [3.44, 9.46, 1.76], [5.37, 5.71, 9.44], [8.19, 4.99, 0.66], [5.85, 7.01, 0.92], [8.49, 8.69, 1.51], [0.96, 6.96, 7.13], [0.37, 3.1, 7.78], [2.97, 8.83, 4.86], [0.03, 0.59, 2.42], [9.73, 6.32, 2.72], [0.98, 10.5, 5.0], [2.08, 6.13, 4.75], [0.91, 6.26, 1.03], [5.81, 9.72, 2.93], [2.02, 2.57, 3.35], [4.67, 2.72, 4.76], [7.51, 7.43, 3.77], [9.61, 0.43, 5.76], [8.6, 7.14, 5.92], [7.01, 0.56, 7.33], [6.45, 6.16, 6.94], [5.29, 8.0, 5.01], [5.39, 1.87, 2.58], [3.96, 7.16, 3.1], [2.35, 9.62, 7.49], [1.76, 3.56, 0.67], [3.69, 7.2, 7.04], [0.08, 8.98, 1.69], [7.81, 4.48, 8.91], [10.93, 7.98, 4.7], [2.84, 3.9, 6.86], [5.36, 0.27, 0.46], [7.71, 4.62, 4.36], [10.17, 5.52, 8.66], [2.29, 1.23, 6.29], [1.79, 5.38, 9.54], [4.29, 8.31, 9.5], [2.94, 1.13, 1.61], [9.49, 10.58, 0.04], [7.83, 1.92, 0.02], [7.64, 2.8, 2.29], [5.53, 4.58, 2.71], [9.71, 7.16, 10.89], [0.68, 8.03, 9.41], [9.76, 3.72, 10.31], [7.29, 1.97, 4.86], [7.27, 9.7, 5.26], [3.6, 5.55, 0.64], [0.61, 1.3, 11.08], [8.9, 3.28, 6.82]], "Ta": [[7.56, 9.22, 3.24], [8.92, 6.02, 4.41], [6.77, 1.18, 1.37], [8.35, 8.73, 10.6], [8.31, 1.56, 6.32], [0.98, 2.2, 1.76]], "Ti": [[5.72, 7.35, 10.24], [10.05, 10.37, 1.94], [3.71, 6.86, 5.19], [8.79, 5.56, 10.14], [6.81, 7.62, 6.0], [4.76, 6.0, 1.93], [2.69, 10.62, 5.64], [6.49, 3.33, 3.65], [8.88, 3.32, 0.84], [4.12, 9.03, 3.4], [10.59, 7.27, 1.45], [10.51, 9.78, 5.26], [9.82, 3.44, 8.39], [4.12, 8.73, 7.79], [3.66, 1.72, 3.39]]}}, "density": {"method": "The volume that VASP's r²SCAN+rVV10 gave after the learned potential's quench.", "known_error": "It was 4% from the measured density (root mean square) in 45 oxide glasses and dense films.", "g_per_cm3": 4.47}, "thermal_conductivity": {"method": "Calculated by the harmonic theory of Allen and Feldman, in r²SCAN+rVV10 without spin, by our plane-wave PAW DFT code. That relaxed the cell's atoms again at its volume, to 0.003 eV/Å, and found its force constants by perturbation theory, at 500 eV and Γ. They were interpolated to 4×4×4 wavevectors, with the long-ranged forces of the Born charges. A mode's diffusivity sums its couplings to the others by the heat flux, and we gave that sum's delta function a Gaussian's standard deviation of 1.2 meV, which is four spacings of the lower half of the modes. The modes have Bose–Einstein statistics, and the structure is frozen at every temperature. Anharmonicity, the long free paths of sound waves, any electrons' heat and a film's interfaces are left out.", "known_error": "It usually reads low, and it failed its check on films. For about 55 bulk oxide glasses at room temperature, it gave a median 0.8 of the measured value, and 0.65 to 1.1 for eight in ten. About a quarter of those were measured as diffusivities, which we multiplied by our own heat capacities. For 19 oxide and nitride films the median was 0.8 too, but that range was 0.5 to 1.6, and it predicted the changes between one laboratory's films no better than assuming none. In–Zn and In–Ga–Zn oxides read 0.45 to 0.75, and no oxide of Hf or Zr could be checked. Other temperatures are nearly unchecked, and the cold values can be much lower still, as Si₃N₄'s was at 100 K.", "at_300_k_w_per_m_k": 0.738, "along_x_y_and_z_at_300_k_w_per_m_k": [0.762, 0.755, 0.697], "by_temperature_w_per_m_k": {"100 K": 0.383, "150 K": 0.52, "200 K": 0.616, "250 K": 0.686, "300 K": 0.738, "400 K": 0.808, "500 K": 0.85, "600 K": 0.876}}, "dielectric_response": {"method": "Perturbation theory in r²SCAN+rVV10 by our DFT code, on a shifted 2×2×2 mesh, with the ions' part from the harmonic modes at Γ. One soft mode can dominate that part in a cell.", "known_error": "These weren't themselves checked against measurements. In 356 oxide cells both constants were a median 2% above those of a method in VASP, whose static constant erred by about 25% against measured oxides. That one was 1.6 to 1.8 times too high for five of nine films with much La or Zr, and only 0.4 to 0.6 of the four highest measured constants, those of Nb₂O₅, SrTa₂O₆, LaLuO₃ and a bismuth borate.", "electronic_dielectric_constant": 3.91, "static_dielectric_constant": 14.2, "mean_born_charges_e": {"Ge": 3.8, "O": -2.22, "Ta": 5.63, "Ti": 4.88}}, "run_times": ["r²SCAN+rVV10 relaxation, perturbation theory with a field and Allen–Feldman sums in our DFT code (99 atoms): 617 s on 16 vCPUs (AMD EPYC)."]}